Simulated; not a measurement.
{"formula": "V4ZnGaN2", "space_group": "P-6m2", "property": "orbital make-up of the electronic states", "method": {"name": "r²SCAN, with Löwdin's projections of the states", "program": "our DFT code", "known_error": "In our tests on 61 crystals, our DFT code and VASP agreed within 0.05 eV on a centre and 1 point on a share nine times in ten, but another choice of orbitals often changes a share by 10 to 60% of itself, and typically moves a centre by 0.1 eV, or by 0.3 for an early metal's d and 0.7 for a metal's p."}, "notes": ["Our DFT code projects the states on free atoms' orbitals, made orthogonal by Löwdin's method, and our own script averages over energy, so counts and shares are approximate.", "A shell's centre is the mean energy of the middle 80% of its filled states, over all its element's atoms, and its marks are the means around their 10% and 90% points. Its count includes its share of the bonds, so a formally empty shell has one too.", "What a shell has below the lowest energy that is counted, as in the 2s bands of N, O and F, is left out, so its count can be short.", "In our tests against measurement (in arXiv:1505.05245 and arXiv:2007.11150), r²SCAN put the d states of Zn and Cd 1.6 to 3.2 eV too high.", "Energies are from the Fermi level, and states are counted down to −12 eV, or −17 for Zn 3d and Ga 4s. A shell may have gaps between its marks, so its centre is a mean and needn't be a level. Weight in a distant band can pull a mark far out, and the centre too.", "Densities of states are of both spins, and are converged to about 5%, except beside narrow peaks and in dips. Those at the Fermi level are averaged over about 0.1 eV, so beside a steep edge they take in its tail.", "The rest of the states lies in shells that aren't named, such as most elements' outer s, or in no orbital, as between the atoms. Most metals' empty p shells aren't projected on, so their neighbours' counts and shares take in part of that weight.", "The remaining notes are on the crystal's structure and ground state.", "r²SCAN can give a metal moments that are too large, or that the real one lacks, and can choose the wrong order."], "values": {"filled_shells": {"V 3d": {"electrons_per_atom": 3.8, "centre_eV": -2.56, "lower_mark_eV": -6.7, "upper_mark_eV": -0.4}, "Zn 3d": {"electrons_per_atom": 9.9, "centre_eV": -7.2, "lower_mark_eV": -7.6, "upper_mark_eV": -6.8}, "Ga 4s": {"electrons_per_atom": 1.1, "centre_eV": -6.93, "lower_mark_eV": -10.2, "upper_mark_eV": -3.3}, "Ga 4p": {"electrons_per_atom": 2.3, "centre_eV": -3.83, "lower_mark_eV": -8.4, "upper_mark_eV": -1.6}, "N 2p": {"electrons_per_atom": 4.1, "centre_eV": -6.5, "lower_mark_eV": -7.9, "upper_mark_eV": -5.0}}, "states_at_the_fermi_level_per_eV_per_atom": 0.49, "mean_states_per_eV_per_atom_in_ranges_from_the_fermi_level": {"−1.5 to 0 eV": 0.54, "−0.3 to 0 eV": 0.46, "0 to 0.3 eV": 0.71, "0 to 1.5 eV": 0.95}, "shares_at_the_fermi_level_percent": {"V 3d": 91, "N 2p": 3, "Ga 4p": 2, "the rest": 3}, "states_at_the_fermi_level_per_eV_per_atom_of_its_element": {"V 3d": 0.89, "Zn 3d": 0.012, "Ga 4s": 0.009, "Ga 4p": 0.092, "N 2p": 0.065}}, "structure": {"cell": {"a": 2.871, "c": 13.013}, "sites": [["V", "2g", 0, 0, 0.3373], ["V", "2h", "1/3", "2/3", 0.1655], ["Zn", "1a", 0, 0, 0], ["Ga", "1d", "1/3", "2/3", 0.5], ["N", "2i", "2/3", "1/3", 0.2509]], "relaxed_in": "r²SCAN", "starting_structure": "a calculated one from the Open Quantum Materials Database"}, "ground_state": {"method": "r²SCAN", "program": "our DFT code", "energy_above_hull_meV_per_atom": 36, "magnetic_order": "antiferromagnetic"}, "notes_on_the_results": {"notes": ["Within 1.5 eV of the Fermi level the density of states, per eV and atom and averaged over about 0.1 eV, is highest (1.26) at +0.85 eV. Within 1.5 eV of the Fermi level it is lowest (0.43) at −0.95 eV."]}, "run_times": {"this_property": ["Our DFT code, r²SCAN single point with density of states (16 atoms, 12×12×12 k-mesh, 23×23×23 k-mesh for the density of states, spin-polarised): 14 min on 16 vCPUs (AMD EPYC)."]}}